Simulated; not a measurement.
{"formula": "VMn11Ga2Al2", "space_group": "R-3m", "property": "Bader charges", "method": {"name": "r²SCAN, with Bader's analysis of the density", "program": "our DFT code", "known_error": "In our tests on over 100 crystals, our DFT code's and VASP's mean charges of an element differed by 0.01 e in the median, and by about 0.3 e at most, in perchlorates, where our DFT code's match a calculation with all the electrons."}, "notes": ["Sites are numbered by element in the order of the structure's list, and are given only where an element's atoms differ by 0.05 e or more.", "A Bader charge is not an oxidation state: in a salt it's usually smaller, and in an alloy it also counts how the atoms share the space.", "Our own script averages the atoms' charges, and gives any maximum of the density on a bond between two like atoms of a non-metal or metalloid to those atoms.", "Electrons between the atoms, as in an electride, count as an atom's unless the density has a maximum there.", "The remaining notes are on the crystal's structure and ground state.", "r²SCAN can give a metal moments that are too large, or that the real one lacks, and can choose the wrong order.", "r²SCAN's large moments on Mn made several metals' volumes over 5% too large in our tests."], "structure": {"cell": {"a": 4.342, "c": 42.557}, "sites": [["V", "3a", 0, 0, 0], ["Mn", "3b", 0, 0, 0.5], ["Mn", "6c", 0, 0, 0.0618], ["Mn", "6c", 0, 0, 0.1867], ["Mn", "6c", 0, 0, 0.248], ["Mn", "6c", 0, 0, 0.3117], ["Mn", "6c", 0, 0, 0.4361], ["Ga", "6c", 0, 0, 0.3733], ["Al", "6c", 0, 0, 0.1244]], "relaxed_in": "r²SCAN", "starting_structure": "a calculated one, made by putting other elements into a structure from the Materials Project or the Crystallography Open Database and relaxing it with the learned potential PET-OMat"}, "values": {"mean_charges_e": {"V": 0.56, "Mn": 0.03, "Ga": -0.65, "Al": 0.23}, "charges_of_unlike_sites_e": {"Mn1": 0.04, "Mn2": 0.14, "Mn3": -0.14, "Mn4": 0.02, "Mn5": 0.13, "Mn6": -0.02}, "mean_basin_volumes_Å3": {"V": 12.6, "Mn": 14.3, "Ga": 17.1, "Al": 13.7}}, "ground_state": {"method": "r²SCAN", "program": "our DFT code", "energy_above_hull_meV_per_atom": 18, "magnetic_order": "ferrimagnetic"}, "run_times": {"this_property": ["Our DFT code, r²SCAN single point with Bader charges (16 atoms, 432 k-points, spin-polarised): 69 s on 16 vCPUs (Intel Xeon)."]}}